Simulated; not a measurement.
{"material": "amorphous Ta₃₉Zr₃₁Hf₃₀ oxide", "family": "amorphous high-κ oxides", "design": {"base": "Ta", "second": "Zr", "second_percent": 31, "third": "Hf", "third_percent": 30, "fourth": null, "fourth_percent": 0, "nitrogen": 0}, "nominal_atomic_percent": {"Hf": 9.39, "O": 68.7, "Ta": 12.21, "Zr": 9.7}, "method": "The learned potential PET-MAD-S 1.6 cooled 6 melts of about 99 atoms (starting temperature 4300 to 4500 K) at 96 to 99 K/ps, with its pressure corrected to DFT's, to 45% of their starting temperature, and then to 300 K in a few ps. r²SCAN+rVV10 then relaxed each glass's atoms and volume at 0 K. Springs kept the hot anions from pairing. So fast a quench leaves more disorder than a real glass has, and the composition may really crystallise or unmix. VASP then calculated the cells in r²SCAN+rVV10 at one k-point, without spin. A cell counts as relaxed if no force is over 0.15 eV/Å. A learned potential proposes how the ions follow a strain or a field, and directions in which it slides are pinned. That can leave one cell's modulus a fifth too high. The moduli are Voigt's averages, an upper bound. Neighbours are counted within 1.32 times the cation's usual distance to its three nearest anions, and their means are over the cations. The mean bond length averages each kind of bond's median. The formation energy is from the elements' crystals and molecules, whose runs had their own cutoff and k-meshes, with no correction. The electrons' responses are plain r²SCAN's. The spectrum is of independent electrons on a finer mesh, with the empty bands raised by HSE06's shift. Tauc's line is fitted where α is 30,000 to 200,000 per cm, and no gap is given where it ends well below the cells' lowest transitions. The index is at 633 nm, from ε∞ in a finite field, with that spectrum's dispersion.", "check_against_measurements": {"summary": "Against measurements on dense films and bulk glasses of oxides and oxynitrides, this method's mean error, and its root-mean-square error in a change, were: density 1% low and 5% (45 cases); Young's modulus 18% low and 21% (29 cases); index 1% high and 3% (34 cases); dielectric constant κ 3% low and 37% (76 cases); Tauc gap 13% low and 23% (31 cases, and 1 with no value). Over amorphous materials of all sorts, they were 1% high and 2% for 50 bond lengths, and 1% high and 13% for 53 coordination numbers. No formation energy or thermal conductivity was compared.", "properties": {"density": {"bar": "met", "least_change_taken_as_resolved": "12%"}, "Young's modulus": {"bar": "missed, with an error in a change of 21% (23% among films), against a bar of 11% and 64% for predicting no change", "least_change_taken_as_resolved": "26%"}, "refractive index": {"bar": "missed, with an error in a change of 4.1% among films, against a bar of 3.5% and 19% for predicting no change", "least_change_taken_as_resolved": "7%"}, "dielectric constant κ": {"bar": "missed, with an error in a change of 37% (45% among films), against a bar of 15% and 90% for predicting no change", "least_change_taken_as_resolved": "57%"}, "Tauc gap": {"bar": "missed, with an error in a change of 23%, against a bar of 9% and 39% for predicting no change", "least_change_taken_as_resolved": "26%"}, "mean bond length": {"bar": "missed, with an error in a change of 2.7% among films, against a bar of 2% and 22% for predicting no change", "least_change_taken_as_resolved": "4%"}, "mean coordination number": {"bar": "missed, with an error in a change of 13% (15% among films), against a bar of 10% and 69% for predicting no change", "least_change_taken_as_resolved": "17%"}}}, "known_limit": "In the comparison with measurements, five of nine films with much La or Zr had a calculated κ of 1.6 to 1.8 times the measured one, though two of LaLuO₃ had a third too little. So a rise in κ that comes from adding either may not be real.", "density_g_per_cm3": {"mean": 7.53, "standard_error": 0.064, "cells": 6}, "youngs_modulus_gpa": {"mean": 116.862, "standard_error": 5.703, "cells": 6}, "refractive_index": {"mean": 2.124, "standard_error": 0.003, "cells": 4}, "static_dielectric_constant": {"mean": 19.28, "standard_error": 0.217, "cells": 4}, "tauc_gap_ev": {"mean": 4.94, "standard_error": 0.065, "cells": 4}, "mean_coordination": {"mean": 6.161, "standard_error": 0.05, "cells": 6}, "mean_bond_length_angstrom": {"mean": 2.061, "standard_error": 0.006, "cells": 6}, "formation_energy_ev_per_atom": {"mean": -3.41, "standard_error": 0.005, "cells": 6}, "reuss_lower_bound_on_youngs_modulus_gpa": 105.365, "neighbours": {"Hf": {"O": {"number": 6.411, "median_distance_angstrom": 2.104}}, "O": {"Hf": {"number": 0.88, "median_distance_angstrom": 2.104}, "Ta": {"number": 1.01, "median_distance_angstrom": 1.967}, "Zr": {"number": 0.919, "median_distance_angstrom": 2.123}}, "Ta": {"O": {"number": 5.722, "median_distance_angstrom": 1.967}}, "Zr": {"O": {"number": 6.466, "median_distance_angstrom": 2.123}}}, "spectrum": {"note": "Near and below the gap it includes the defect states that so fast a quench leaves.", "photon_energy_ev": [3.9, 4.4, 4.9, 5.4, 5.9, 6.4, 6.9, 7.4, 7.9], "epsilon_2": [0.0, 0.0, 0.02, 0.488, 1.917, 3.476, 4.81, 5.383, 5.492]}, "notes_on_the_results": {"remarks": ["HSE06's highest filled and lowest empty levels at Γ, which may be a defect's, lie 4.92, 4.92, 5.06, 4.80 eV apart in the cells. It puts the six levels on each side of the gap 1.09 eV further apart, on average, than r²SCAN does.", "Tauc's line is fitted to the cells' mean r²SCAN spectrum of independent electrons, raised by that much, where α is 30,000 to 200,000 cm⁻¹. α first reaches 10,000 cm⁻¹ at 5.05 eV and 100,000 cm⁻¹ at 5.60 eV.", "The cells' own indices are 2.119, 2.120, 2.129, 2.127, and those cells' mean density is 7.525 g/cm³."]}, "run_times": ["melt and quench on the learned potential PET-MAD-S 1.6 (with VASP's single points, to correct its pressure), 6 runs (99 atoms): 5,233 to 12,994 s each on 4 vCPUs (AMD EPYC, Intel Xeon).", "r²SCAN+rVV10 relaxation in VASP, 6 runs (99 atoms): 618 to 1,696 s each on 16 vCPUs (AMD EPYC).", "r²SCAN response to a field in VASP, 4 runs (99 atoms): 1,136 to 3,848 s each on 16 vCPUs (AMD EPYC, Intel Xeon).", "r²SCAN+rVV10 force constants in VASP, 4 runs (99 atoms): 610 to 996 s each on 16 vCPUs (AMD EPYC).", "r²SCAN+rVV10 elastic constants in VASP, 6 runs (99 atoms): 820 to 2,060 s each on 16 vCPUs (AMD EPYC, Intel Xeon).", "HSE06 levels in VASP, 4 runs (99 atoms): 171 to 573 s each on 16 vCPUs (AMD EPYC, Intel Xeon).", "r²SCAN optical spectrum in VASP, 4 runs (99 atoms): 752 to 1,386 s each on 16 vCPUs (AMD EPYC)."]}